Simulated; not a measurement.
{"what": "The least recoil energy that knocks Cl off a surface, as in sputtering and in the ion step of plasma atomic layer etching", "surface": "bare Si(100), with buckled dimers (p(2×2)), then modified (added Cl: 16 in the cell, or 13.5 per nm²)", "kick": "It's given to the Cl atom, along the outward normal.", "series": "Other records change the material, its ending, the modifier, its coverage, the kicked atoms or the angle.", "method": "Born–Oppenheimer molecular dynamics in plane-wave PAW DFT, with r²SCAN in VASP, a cutoff of 400 eV and no dipole correction. It has a shifted 2×2 mesh, Gaussian smearing of 0.08 eV, whose free energy it follows, and the PAW files Cl, H and Si.", "search": "The kicked atoms are given one common velocity, and the rest start still, at 0 K. Velocity Verlet moves them on VASP's forces, with no thermostat and a time step that keeps each move under about 0.1 Å. As bonds stretch, the electrons are solved again from spin-polarised starts, and a lower state is taken. A trial near the threshold then goes back to about where that state became the lower. The energy that it still gains is added to the outward motion of the kicked atoms and their ligands. A trial ends once the leading atom has turned back, or has come clear, with whatever it carries, by 2.5 Å more than the covalent radii's sum and at least 4 Å, or by 0.8 Å less once it's over the whole slab and pulled by under 0.2 eV/Å. One that does neither in 1.6 ps or 700 steps, or that nears the slab's next image, counts as not leaving. One that is clear counts as leaving if it has energy to spare. That is its kinetic energy along the normal, less the binding that remains and the numerical drift of the total energy, of which a hot molecule, or one with atoms that weren't kicked, is charged only its rise's share. The binding comes from the slab and the fragment calculated apart, each neutral and as it stands. Kicks are tried until one that takes it off and one that doesn't lie within 6%. That assumes that a stronger kick never does less, which can fail where the atom runs into others or can take them with it. Where that seemed likely, a weaker kick was tried too.", "limits": "This is one site and one direction, and counts only the first flight. What leaves is taken to be neutral, and the electrons stay in their lowest state that was found. Their total spin is free to change, which a real flight may be too quick for, and would then cost more. There are no vibrations, which would spread the threshold, and no spin–orbit coupling, which would lower it for a heavy open-shell atom. It isn't the ion energy at which sputtering begins, since an ion passes on only part of its energy, and that has to be turned outwards.", "check_against_measurements": "Three thresholds in r²SCAN were checked against electron-beam damage. A threshold's largest part is the energy to free an atom, which was checked by 24 elements' cohesive energies, without zero-point or spin–orbit terms. In r²SCAN those are a mean of 0.36 eV (6%) off, and the differences between elements 0.51 eV (25%), of which 94% have the right sign. The three thresholds meet the marks that were set beforehand, but those differences miss theirs, of 20%, so a comparison between elemental solids is rough. Its bonds to other elements weren't checked.", "slab": "Cl₁₆H₁₆Si₅₆, over 118 Å². The slab was cut from the bulk crystal, with 7 atomic layers and an H-capped back. The lowest 2 layers and their H are held. Of the surface before its modification: The p(2×2) buckling stands in for the real face's closely related c(4×2). The modified layer is the lowest, in r²SCAN+rVV10 in our DFT code, of those that learned potentials proposed after 16,588 trial structures. A plasma leaves a layer that is less ordered, and often thicker. Its lattice is r²SCAN+rVV10's, from our DFT code. Its free atoms were relaxed in r²SCAN in VASP, to a largest force of 0.04 eV/Å.", "threshold_in_r²SCAN": {"eV": 5.6, "between_eV": [5.448, 5.748], "found": "as the middle of those two kicks, to within 2.7%", "the_Cl_leaves_just_above_it_as": "Cl", "ratio_to_the_frozen_removal_energy": 1.29}, "the_kicked_atoms": {"about": "In r²SCAN, before the kick. Bonds are judged by distance, up to 1.25 times the covalent radii's sum, but none is counted between a compound's cations, and only one for an H on a non-metal. Bader's charges scatter by about 0.1 e between like atoms, and divide a bond between the host's own atoms unreliably.", "kicked_mass_Da": 35.5, "depth_of_the_Cl_under_the_highest_atom_Å": 0.0, "bonds_to_the_rest_Å": {"Cl–Si": [2.04]}, "Bader_charges_e": {"the_kicked_Cl": -0.72, "mean_of_the_atoms_that_hold_it": {"Si": 2.17}}, "the_slab's_gap_on_these_k_points_eV": 1.84}, "frozen_removal_energy": {"about": "The energy to take the kicked atoms far away with every atom frozen, theirs and the slab's, as single points on the r²SCAN structure. The slab and the free atoms are each neutral, and each the lowest that a few starting spins led to. The other methods start from r²SCAN's electronic states, and only rVV10 has long-range dispersion. Nothing relaxes, so it's more than a desorption energy.", "eV": {"r²SCAN": 4.35, "r²SCAN+rVV10": 4.43, "PBEsol": 4.61, "RPBE": 4.05, "HSE06": 4.34}, "the_methods": "agree that it costs energy", "spread_eV": 0.56, "spread_%_of_r²SCAN's": 12.8, "moments_in_r²SCAN_μB": {"free Cl": 1, "the slab that is left": 1.0}}, "trials_in_r²SCAN": [{"kick_eV": 4.631, "outcome": "the Cl turned back", "after_fs": 177, "steps_calculated": 53, "highest_rise_Å": 1.9, "drift_of_the_total_energy_%_of_the_kick": 2.5}, {"kick_eV": 5.448, "outcome": "the Cl turned back", "after_fs": 192, "steps_calculated": 62, "highest_rise_Å": 2.75, "gained_by_changes_of_spin_state_eV": 0.03, "drift_of_the_total_energy_%_of_the_kick": 0.3}, {"kick_eV": 5.748, "outcome": "Cl leaves", "after_fs": 116, "steps_calculated": 42, "highest_rise_Å": 3.22, "kinetic_energy_along_the_normal_eV": 0.38, "binding_that_remains_eV": 0.26, "spare_eV": 0.08, "gained_by_changes_of_spin_state_eV": 0.03, "drift_of_the_total_energy_%_of_the_kick": 0.7}, {"kick_eV": 6.39, "outcome": "Cl leaves", "after_fs": 85, "steps_calculated": 36, "highest_rise_Å": 3.15, "kinetic_energy_along_the_normal_eV": 1.3, "binding_that_remains_eV": 0.23, "spare_eV": 1.03, "gained_by_changes_of_spin_state_eV": 0.05, "drift_of_the_total_energy_%_of_the_kick": 0.6}], "the_slowest_flight_that_left": {"about": "In r²SCAN, after the kick of 5.748 eV. The rise, the kinetic energy and the pull are along the normal, for the centre of mass of the kicked atoms with any ligands that hung on them, less any that have broken away. Their moment is that within the PAW spheres, which hold only part of it.", "columns": ["fs", "rise_Å", "kinetic_energy_eV", "the_cell's_potential_energy_eV", "pull_back_eV_per_Å", "moment_μB"], "rows": [[9.63, 0.52, 4.7, 1.01, 2.9, 0.0], [21.14, 1.05, 3.2, 2.3, 2.61, 0.0], [35.3, 1.57, 1.98, 3.32, 2.04, 0.0], [50.11, 2.0, 1.19, 4.01, 1.63, 0.0], [72.48, 2.5, 0.7, 4.48, 0.77, 0.47], [104.28, 3.04, 0.43, 4.49, 0.28, 0.54]], "hardest_pull_eV_per_Å": 2.93, "at_a_rise_of_Å": 0.61, "as_Cl_comes_clear": {"angle_from_the_normal_deg": 27, "kinetic_energy_of_its_sideways_motion_eV": 0.1, "kinetic_energy_of_the_slab_eV": 0.84, "largest_move_of_an_atom_of_the_slab_Å": 0.79}}, "least_energy_of_a_particle_that_could_give_the_kick": {"about": "By the kinematics of one elastic head-on collision, from the r²SCAN threshold. They hold only for one direct hit from behind the atom, as by an electron that has crossed a thin foil, and aren't thresholds for a plasma's ions.", "an_ion_eV": {"He": 15.4, "Ne": 6.05, "Ar": 5.62, "Kr": 6.7, "Xe": 8.36}, "an_electron_keV": 83.6}, "tests_of_the_method": {"The frozen removal energy in r²SCAN on a Γ-centred 3×3 mesh": {"eV": 4.35, "difference_eV": 0.0, "difference_%": 0.0}}, "structure": {"about": "In Å, with atoms counted from 0.", "cell": [[10.872, 0.0, 0.0], [0.0, 10.872, 0.0], [0.0, 0.0, 28.7]], "symbols": ["Si", "Si", "Si", "Si", "Si", "Si", "Si", "Si", "Si", "Si", "Si", "Si", "Si", "Si", "Si", "Si", "H", "H", "H", "H", "H", "H", "H", "H", "H", "H", "H", "H", "H", "H", "H", "H", "Si", "Si", "Si", "Si", "Si", "Si", "Si", "Si", "Si", "Si", "Si", "Si", "Si", "Si", "Si", "Si", "Si", "Si", "Si", "Si", "Si", "Si", "Si", "Si", "Si", "Si", "Si", "Si", "Si", "Si", "Si", "Si", "Si", "Si", "Si", "Si", "Si", "Si", "Si", "Si", "Cl", "Cl", "Cl", "Cl", "Cl", "Cl", "Cl", "Cl", "Cl", "Cl", "Cl", "Cl", "Cl", "Cl", "Cl", "Cl"], "positions": [[5.436, 5.436, 2.928], [8.154, 8.154, 2.928], [5.436, 0.0, 2.928], [8.154, 2.718, 2.928], [0.0, 5.436, 2.928], [2.718, 8.154, 2.928], [0.0, 0.0, 2.928], [2.718, 2.718, 2.928], [9.513, 6.795, 4.287], [1.359, 9.513, 4.287], [9.513, 1.359, 4.287], [1.359, 4.077, 4.287], [4.077, 6.795, 4.287], [6.795, 9.513, 4.287], [4.077, 1.359, 4.287], [6.795, 4.077, 4.287], [4.622, 4.638, 2.007], [6.25, 6.233, 2.007], [7.356, 7.339, 2.007], [8.951, 8.968, 2.007], [4.644, 10.056, 2.0], [6.227, 0.815, 2.0], [7.338, 1.927, 2.0], [8.969, 3.509, 2.0], [0.791, 6.251, 2.0], [10.08, 4.62, 2.0], [3.533, 8.945, 2.0], [1.903, 7.362, 2.0], [0.814, 0.798, 2.007], [10.057, 10.074, 2.007], [1.92, 1.904, 2.007], [3.515, 3.532, 2.007], [8.167, 5.422, 5.667], [0.023, 8.121, 5.653], [8.154, 0.011, 5.691], [10.83, 2.761, 5.598], [1.318, 6.771, 7.115], [4.09, 9.499, 6.924], [1.306, 1.413, 6.897], [4.109, 4.044, 6.994], [-0.012, 5.363, 8.549], [2.764, 8.177, 8.346], [0.039, 0.021, 8.285], [2.698, 2.68, 8.286], [4.133, 6.793, 9.634], [6.797, 9.457, 9.633], [3.562, 0.855, 9.465], [7.237, 4.643, 9.602], [2.824, 5.454, 11.028], [5.76, 7.831, 10.945], [0.815, 1.909, 13.483], [2.221, 0.525, 14.811], [13.576, 0.014, 5.624], [5.468, 2.694, 5.653], [13.578, -5.436, 5.692], [16.295, -2.706, 5.568], [6.818, 1.399, 7.114], [9.534, 4.055, 7.074], [6.758, -4.039, 6.906], [9.547, -1.391, 6.994], [5.412, -0.046, 8.345], [8.227, 2.73, 8.549], [5.472, -5.425, 8.279], [8.144, -2.754, 8.28], [9.641, 1.253, 9.822], [12.337, 3.95, 9.822], [8.946, -4.519, 9.603], [12.734, -0.844, 9.466], [8.137, -0.107, 11.027], [11.04, 2.551, 11.233], [7.436, -4.718, 11.428], [7.708, -4.994, 13.787], [6.466, -3.759, 14.815], [12.182, -1.049, 11.441], [1.887, -1.473, 14.647], [7.24, -6.889, 14.367], [7.009, 1.226, 12.101], [1.492, 6.584, 12.098], [4.21, 0.904, 14.653], [8.954, -1.466, 12.34], [4.18, 4.636, 12.345], [4.809, 8.786, 12.505], [3.771, 1.407, 11.44], [9.65, 3.938, 11.938], [1.354, 3.735, 14.26], [9.865, 1.347, 14.255], [1.654, 1.072, 16.693], [9.6, -4.52, 14.369]], "held_atoms": [0, 1, 2, 3, 4, 5, 6, 7, 8, 9, 10, 11, 12, 13, 14, 15, 16, 17, 18, 19, 20, 21, 22, 23, 24, 25, 26, 27, 28, 29, 30, 31], "kicked_atoms": [86], "direction_of_the_kick": [0, 0, 1], "moves_of_over_0.2_Å_by_the_end_of_the_trial_at_5.748_eV": {"Si 50": [-0.1, 0.1, 0.45], "Si 51": [-0.18, 0.17, 0.58], "Si 69": [0.09, -0.09, 0.22], "Cl 74": [-0.19, 0.16, 0.74], "Cl 78": [-0.16, 0.18, 0.74], "Cl 84": [-0.05, 0.14, 0.24], "Cl 85": [-0.14, 0.05, 0.24], "Cl 86": [0.49, -0.48, 3.22]}}, "run_times": ["r²SCAN relaxation in VASP (88 atoms): 385 s on 32 vCPUs (AMD EPYC).", "single point in VASP (r²SCAN), 6 runs (87 to 88 atoms): 141 to 792 s each on 32 vCPUs (AMD EPYC, Intel Xeon).", "single points of a free atom or molecule in VASP, in several spin states (r²SCAN) (1 atoms): 31 s on 16 vCPUs (AMD EPYC).", "a leg of a r²SCAN trajectory in VASP, 10 runs (88 atoms): 939 to 5,037 s each on 32 vCPUs (AMD EPYC, Intel Xeon).", "single points in VASP (r²SCAN, r²SCAN+rVV10, PBEsol, RPBE), 2 runs (87 to 88 atoms): 177 to 363 s each on 32 vCPUs (AMD EPYC).", "single points of a free atom or molecule in VASP, in several spin states (r²SCAN, r²SCAN+rVV10, PBEsol, RPBE) (1 atoms): 41 s on 16 vCPUs (AMD EPYC).", "r²SCAN single point in VASP, with Bader's charges by critic2 (88 atoms): 115 s on 32 vCPUs (AMD EPYC).", "single points in VASP (r²SCAN, HSE06), 2 runs (87 to 88 atoms): 1,157 to 2,301 s each on 32 vCPUs (AMD EPYC, Intel Xeon).", "single points of a free atom or molecule in VASP, in several spin states (r²SCAN, HSE06) (1 atoms): 42 s on 16 vCPUs (Intel Xeon)."]}